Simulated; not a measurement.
{"property": "capture of carriers at a defect's level", "host": "monoclinic HfO₂", "formula": "HfO2", "space_group": "P2_1/c", "defect": "Al on a site of Hf next to Si on a site of Hf", "symbol": "Al_Hf–Si_Hf", "level": "(+2/+1)", "series": ["Capture at the levels of Al_Hf–Si_Hf in monoclinic HfO₂", "Capture at the (+2/+1) level of Al_Hf in monoclinic HfO₂, alone and with a neighbouring defect", "Capture at the (+2/+1) level of Si_Hf in monoclinic HfO₂, alone and with a neighbouring defect"], "method": "Every value is calculated by DFT, and not measured, in our plane-wave PAW DFT code. Each is under its method's name: the screened hybrid HSE06; DD-r²SCAN, which is r²SCAN with a share of 1/ε∞ = 0.22 of unscreened exact exchange; the middle-range hybrid HISS; or plain r²SCAN, whose gap is too narrow. The cell has 144 sites, on r²SCAN's lattice, with one mean-value k-point and smooth cutoffs centred on 510 eV (HSE06 and HISS) and 540 eV (DD-r²SCAN and r²SCAN). Each charge's start came from a search of many sites, shapes and spins in r²SCAN and HSE06, on an earlier build. HSE06 relaxed those starts. To find two states that a downhill path joins, one charge's structure is then given the other charge and relaxed. Each method relaxed both states at those spins, and followed each along the line through the minima, with closed shells kept unpolarised. Lower electronic states were searched for at both minima's structures, and not at the other points. The points take a looser SCF tolerance than the default, which moved a test's energy by under 0.2 meV. Where the carrier leaves its orbital on the defect, the difference of the two curves is extended as a straight line. Levels have Kumagai and Oba's correction (Phys. Rev. B 89, 195205), and count from that method's own band edges. The ions beyond the cell are added, as a second vibration that a point charge displaces, to the relaxation energies, Huang–Rhys factors, light, barriers and cross-sections. Cross-sections follow Alkauskas, Yan and Van de Walle (Phys. Rev. B 90, 075202), on each method's anharmonic curves. All take HSE06's electron–phonon coupling with the bands within 26 meV of the edge, uncorrected for the cell's charge, and a point charge's Sommerfeld factor at HSE06's harmonic mean mass. That analysis is by our own code. There is no spin–orbit coupling, dispersion term, vibrational entropy or narrowing of the gap by vibrations.", "lab_check": {"result": "This kind missed most of the marks that were set before it was compared with measurements. Only its levels passed. The figures are HSE06's, mostly for Si, Ge and GaN, and no gate oxide or silicon nitride was checked.", "levels": "Passed in HSE06 and DD-r²SCAN, and missed in the other two. 55 of 57 were found, and missed by 0.13 eV on average (10% of the gap), and by up to 0.67. DD-r²SCAN's missed by 0.13, HISS's by 0.18 and r²SCAN's by 0.28. Differences within a host missed by 0.14 eV, which is 90% of their mean size, though those over 0.2 eV had the right sign in 93% of pairs. The only three in oxides (Ga₂O₃ and ZnO) were all about 0.4 eV too shallow (34 to 71% of their depth). HSE06's gaps of GaN and AlN are 8% too narrow, and the other hybrids' 5 to 16% too wide. Oxides' gaps may be further off.", "relaxation_energies": "Missed. 20 were too large by 0.17 eV on average (53% of the measured mean), as an offset and not a factor, and the other hybrids' were larger still. In GaN about 0.07 eV of that comes from how the measured ones are defined. Changes within a host were good to 28%, and those over 0.1 eV had the right sign in 96% of pairs. Ten phonon energies were 37% too low, largely as they leave out the ions beyond the cell.", "light": "Missed. All 16 energies were too low, by 0.45 eV on average (17%; DD-r²SCAN's missed by 12% and HISS's by 11%) and by up to 1.3 in ZnO, though changes over 0.2 eV within a host all had the right sign. Ten widths in GaN were within 11% on average, but their order was unreliable.", "cross_sections": "Missed badly. 30 of 44 got a value. The 16 that release under three times their relaxation energy were off by a median factor of 10, and by up to 10⁵. The other 14 were off by a median factor of about 6,000, and by up to 10¹⁰ or more, nearly all too low, as were all 7 at attractive centres.", "barriers": "Missed. The cross-sections' own had a value for only 11, which missed by 0.02 eV on average, or as much as their size. Of the 16 classical barriers on the curves, 8 were under 0.1 eV, and the rest were 0.12 to 2.3 eV. So a high barrier or a small cross-section here doesn't show that the real capture is slow."}, "known_error": "A random sample, of 69 levels of 25 defects, was repeated in HSE06 in a cell about twice as large, at one k-point. In gaps over 2 eV the levels moved by 0.3% of the gap on average, the relaxation energies by 1.5% of their mean and the barriers by 5% of theirs. In narrower gaps those were 1.3%, 7% and 27%, the last mostly in a few cases. Cross-sections typically moved under twofold, but at worst by over 10⁵ (in Ge). By the later, fuller set of those repeats, about one in nine distances between the minima, and one in seven Huang–Rhys factors, moved by 10% or more. Searching 26 crossings in all coordinates changed their barriers by about 20% of their mean, and lowered 5 by over 0.1 eV. In a small cell, VASP's HSE06 repeated 172 sums of the two relaxation energies to 0.3% of their mean in the wider gaps, and to 0.5% in the narrower. In one more it ended in another electronic state, and was 55% higher. A barrier that rests on an extended curve is rough. Searching 61 defects again, with three times the random moves, found a lower state at 7 of their 183 stable charges (4%).", "definitions": "Q is the mass-weighted distance along the straight line from the higher charge's minimum (x = 0) to the lower's (x = 1). A charge's relaxation energy is its energy at the other's structure above its own minimum. Its phonon energy is from the cell's curvature along Q about that minimum, and its Huang–Rhys factor counts the phonons in its relaxation. A barrier on the curves is the least classical energy at which the two states meet, with the carrier at its band's edge. Tunnelling or a crossing off the line can make a real activation energy far lower, and a repulsive centre's field adds to it. Marcus's is (released − λ)²/4λ, for the mean relaxation energy λ, where the two are within twofold. A capture is inverted if it releases more than the final charge's relaxation energy. Light's energies are vertical ones, between the level and that band's edge. They're given where they lie in the gap and both charges keep the carrier on the defect, and don't show that it glows. A width is at half height, for a Gaussian. It takes one vibration along the line for all those in the cell, and so is narrower than they would give wherever soft and stiff ones both take part. A cross-section is for direct capture by many phonons alone, into one final structure, and is the coefficient over √(3kT/m), with the density-of-states mass. It leaves out capture through excited or hydrogen-like states, other vibrations, Auger capture and light, so a real one can be far larger. The carrier is taken to be in its band, though many oxides trap holes by themselves. A host's atom between the sites, with an empty site beside it, has sometimes just swung aside by about 1 Å, with its bonds whole. A small v is a vacancy.", "notes_with_values_in_HSE06_unless_they_name_another_method": ["In this host HSE06 traps a hole with no defect, about 0.11 eV from its band's edge. So a defect binds one only by as much as its level is deeper than that.", "Some of these results are doubtful; see the notes after them."], "band_gap_eV": {"HSE06": 5.72, "DD-r²SCAN": 6.58, "HISS": 6.58, "r²SCAN": 4.59}, "level_above_valence_band_eV": {"HSE06": 0.31, "DD-r²SCAN": 0.82, "HISS": 0.86}, "distance_between_the_minima_u½Å": {"HSE06": 2.9, "DD-r²SCAN": 3.04, "HISS": 3.13}, "longest_move_of_an_atom_Å": {"HSE06": 0.15, "DD-r²SCAN": 0.16, "HISS": 0.16}, "part_of_each_relaxation_energy_from_ions_beyond_the_cell_eV": 0.28, "states": [{"charge": 2, "net_spin_μB": 3, "structure_in_HSE06": "One Al lies 0.31 Å from a 7-fold site of Hf, with 6 O at 1.89 to 1.98 Å. One Si lies 0.81 Å from a 7-fold site of Hf, with 4 O at 1.63 to 1.65 Å. Those two atoms are 3.20 Å apart.", "relaxation_is_a_rough_one_from_an_extended_curve_in": "HSE06, DD-r²SCAN and HISS", "relaxation_energy_eV": {"HSE06": 1.14, "DD-r²SCAN": 1.22, "HISS": 1.44}, "phonon_energy_meV": {"HSE06": 30, "DD-r²SCAN": 31, "HISS": 32}, "Huang_Rhys_factor": {"HSE06": 32.0, "DD-r²SCAN": 34.0, "HISS": 40.0}}, {"charge": 1, "net_spin_μB": 2, "structure_in_HSE06": "One Al lies 0.33 Å from a 7-fold site of Hf, with 6 O at 1.85 to 2.00 Å. One Si lies 0.77 Å from a 7-fold site of Hf, with 4 O at 1.63 to 1.66 Å. Those two atoms are 3.23 Å apart.", "relaxation_energy_eV": {"HSE06": 1.37, "DD-r²SCAN": 1.48, "HISS": 1.58}, "phonon_energy_meV": {"HSE06": 35, "DD-r²SCAN": 35, "HISS": 35}, "Huang_Rhys_factor": {"HSE06": 35.0, "DD-r²SCAN": 38.0, "HISS": 40.0}}], "electron_capture": {"reaction": "Al_Hf–Si_Hf(+2) + e⁻ → Al_Hf–Si_Hf(+1)", "centre": "attractive", "energy_released_eV": {"HSE06": 5.41, "DD-r²SCAN": 5.76, "HISS": 5.72}, "barrier_rests_on_an_extended_curve_in": "HSE06, DD-r²SCAN and HISS", "barrier_on_the_curves_eV": {"HSE06": "over 2.5", "DD-r²SCAN": "over 2.5", "HISS": "over 2.5"}, "Marcus's_barrier_eV": {"HSE06": "over 2.5", "DD-r²SCAN": "over 2.5", "HISS": "over 2.5"}, "emitted_light_eV": {"HSE06": 4.04, "DD-r²SCAN": 4.28, "HISS": 4.14}, "its_width_at_0_K_eV": {"HSE06": 0.57, "DD-r²SCAN": 0.59, "HISS": 0.6}, "doubts_on_the_cross_section": "In HSE06 the capture releases over three times its relaxation energy, where one vibration gives far too little, and other routes usually take over. An attractive centre often captures much faster through its hydrogen-like states.", "direct_multiphonon_cross_section_at_300_K_cm²": {"HSE06": "under 1e-24", "DD-r²SCAN": "under 1e-24", "HISS": "under 1e-24"}, "in_HSE06": {"coupling_eV_per_u½Å": 0.0071, "coupling_taken_at": "Al_Hf–Si_Hf(+2)", "Sommerfeld_factor_at_300_K": 21.0}}, "hole_capture": {"reaction": "Al_Hf–Si_Hf(+1) + h⁺ → Al_Hf–Si_Hf(+2)", "centre": "repulsive", "energy_released_eV": {"HSE06": 0.31, "DD-r²SCAN": 0.82, "HISS": 0.86}, "barrier_rests_on_an_extended_curve_in": "HSE06, DD-r²SCAN and HISS", "barrier_on_the_curves_eV": {"DD-r²SCAN": 0.04, "HISS": 0.07}, "Marcus's_barrier_eV": {"HSE06": 0.18, "DD-r²SCAN": 0.05, "HISS": 0.07}, "absorbed_light_that_frees_the_carrier_eV": {"HSE06": 1.68, "DD-r²SCAN": 2.3, "HISS": 2.44}, "direct_multiphonon_cross_section_at_300_K_cm²": {"HSE06": 2.7e-19, "DD-r²SCAN": 3.7e-17, "HISS": 1.3e-17}, "its_range_among_the_hybrids_in_decades": 2.1, "in_HSE06": {"coupling_eV_per_u½Å": 0.057, "coupling_taken_at": "Al_Hf–Si_Hf(+2)", "Sommerfeld_factor_at_300_K": 0.0014, "coefficient_at_300_K_cm³_per_s": 1.8e-12, "cross_section_cm²": {"150 K": 2.1e-21, "450 K": 2.8e-18}, "its_activation_energy_near_300_K_eV": 0.17}}, "agreement_between_methods": {"the_level_lies": {"in the gap's lower half": "HSE06, DD-r²SCAN and HISS"}, "the_lower_barrier_on_the_curves_is": {"the hole's": "HSE06, DD-r²SCAN and HISS"}, "the_electron's_capture_is": {"inverted": "HSE06, DD-r²SCAN and HISS"}, "the_hole's_capture_is": {"not inverted": "HSE06, DD-r²SCAN and HISS"}, "range_of_λ_among_the_hybrids_as_percent_of_its_mean": 19}, "atoms_in_HSE06": {"orbital_that_takes_the_carrier": "By Löwdin's projections at x = 0.5 and one k-point, which can make like atoms differ, it has 60% on O6 (mostly p), 8% on O10 (mostly p) and 6% on O3 (mostly p), and 5% on the half of the atoms that is furthest from the defect.", "bonds_and_near_distances_that_change_most_Å_from_+2_to_+1": ["Hf3–O6 2.202 → 2.009", "O12–Hf3 2.143 → 2.301", "Hf1–O6 2.265 → 2.121", "O5–Al1 1.890 → 2.000", "Hf2–O2 2.415 → 2.342", "O10–Hf4 2.176 → 2.108"], "columns": "atom | place at x = 0, in Å from the defect's middle | move to x = 1, in Å | moments at x = 0 and 1, in μB | Bader charges likewise", "nearest_atoms": ["Si1 | 0.48 0.87 -1.26 | 0.00 0.04 -0.01 | 0.01 0.01 | 3.29 3.29", "Al1 | -0.48 -0.87 1.26 | 0.13 -0.06 -0.01 | 0.01 0.00 | 2.59 2.59", "O1 | 1.16 -0.14 -2.33 | 0.00 0.02 0.00 | 0.00 0.00 | -1.54 -1.54", "O2 | 1.43 2.21 -1.27 | 0.02 0.03 -0.04 | 0.01 0.01 | -1.54 -1.55", "O3 | 0.71 0.39 0.30 | -0.01 0.09 -0.01 | 0.07 0.02 | -1.58 -1.61", "O4 | -1.16 0.68 -1.39 | 0.00 0.01 -0.02 | 0.35 0.37 | -1.30 -1.29", "O5 | -1.88 0.30 1.73 | 0.03 -0.02 0.00 | 0.00 0.00 | -1.51 -1.49", "O6 | 1.13 -1.91 1.30 | 0.10 0.00 0.04 | 0.76 0.00 | -0.91 -1.45", "O7 | 0.30 -0.14 2.86 | 0.02 0.01 0.00 | 0.00 0.00 | -1.44 -1.44", "O8 | -1.45 -2.27 2.20 | 0.00 -0.02 0.00 | 0.01 0.00 | -1.47 -1.47", "O9 | -1.17 -1.87 -0.30 | 0.04 -0.03 -0.01 | 0.00 0.00 | -1.49 -1.49", "Hf1 | 2.04 -1.14 3.23 | -0.02 -0.06 -0.05 | 0.00 0.00 | 2.77 2.77", "O10 | 0.87 -2.68 3.84 | -0.02 0.01 0.10 | 0.06 0.00 | -1.33 -1.35", "O11 | 0.76 -4.39 0.29 | 0.00 -0.05 -0.05 | 0.03 0.00 | -1.34 -1.36", "Hf2 | 2.86 3.98 -2.09 | -0.02 -0.01 0.00 | 0.00 0.00 | 2.80 2.79", "Hf3 | 2.54 -3.41 0.52 | -0.09 0.10 0.05 | 0.01 0.00 | 2.78 2.77", "Hf4 | 1.62 -3.34 5.77 | -0.01 0.01 0.02 | 0.00 0.00 | 2.78 2.78", "O12 | 3.55 -4.88 -0.67 | 0.01 -0.01 -0.01 | 0.00 0.00 | -1.40 -1.41"]}, "curves_in_HSE06": {"columns": "x | Q in u½Å | the cell's energy in eV above its own minimum, of Al_Hf–Si_Hf(+2) | of Al_Hf–Si_Hf(+1). Brackets mark a point that the curve leaves out, as one charge's electrons are changing their state there or before it, and a dash one that wasn't obtained.", "points": ["-1.65 | -4.78 | 2.610 | –", "-1.22 | -3.54 | 1.406 | –", "-0.81 | -2.34 | 0.606 | –", "-0.41 | -1.18 | 0.151 | (1.529)", "0.00 | 0.00 | 0.000 | 1.088", "0.25 | 0.73 | 0.054 | 0.627", "0.50 | 1.45 | 0.205 | 0.286", "0.75 | 2.18 | (0.404) | 0.073", "1.00 | 2.90 | (0.492) | 0.000", "1.35 | 3.91 | (0.633) | 0.152", "1.69 | 4.90 | (1.071) | 0.616", "2.02 | 5.86 | (1.843) | 1.419", "2.35 | 6.83 | (3.016) | 2.622"]}, "host_crystal": {"primitive_cell_Å": ["5.1136 0.0000 -0.0068", "0.0000 5.1816 0.0000", "-0.8647 0.0000 5.2237"], "supercell_matrix": [[-1, 2, -1], [1, 2, 1], [2, -1, -1]], "nearest_image_Å": 12.4, "means_over_directions_in_r²SCAN": {"optical_permittivity": 4.55, "static_permittivity": 17.6, "mean_longitudinal_optical_phonon_meV": 83}, "masses_of_one_band_and_valley_in_HSE06": {"electron": {"density_of_states": 1.6, "harmonic_mean": 1.3}, "hole": {"density_of_states": 3.1, "harmonic_mean": 2.7}}}, "notes_on_the_results": {"notes_with_values_in_HSE06_unless_they_name_another_method": ["The search for starts, in HSE06 or r²SCAN, met a state well under its own lowest Al_Hf–Si_Hf(+2), at this charge or another, in which the host had rearranged further or another defect had formed. That state wasn't taken as a start.", "The search for starts, in HSE06 or r²SCAN, met a state well under its own lowest Al_Hf–Si_Hf(+1), at this charge or another, in which the host had rearranged further or another defect had formed. That state wasn't taken as a start.", "In r²SCAN a carrier spread over the cell on relaxing, so there are no values.", "With no defect, this host traps two holes in HSE06 as an O–O bond, and this level is little deeper than that, if at all. "]}, "run_times": ["HSE06 relaxation and search for lower electronic states in our DFT code, 3 runs (144 atoms): 44 to 49 s each on one H100.", "HSE06 in our DFT code: both charges' relaxations, the points of both curves, and the searches for lower electronic states (144 atoms): 298 s on one H100.", "HSE06 relaxation of the perfect supercell, and band edges in the primitive cell, in our DFT code (144 atoms): 19 s on one H200.", "HSE06 electron–phonon couplings with the band edges in our DFT code (144 atoms): 128 s on one H100.", "DD-r²SCAN in our DFT code: both charges' relaxations, the points of both curves, and the searches for lower electronic states (144 atoms): 437 s on one H100.", "DD-r²SCAN relaxation of the perfect supercell, and band edges in the primitive cell, in our DFT code (144 atoms): 17 s on one H200.", "HISS in our DFT code: both charges' relaxations, the points of both curves, and the searches for lower electronic states (144 atoms): 455 s on one H100.", "HISS relaxation of the perfect supercell, and band edges in the primitive cell, in our DFT code (144 atoms): 49 s on one H200.", "r²SCAN in our DFT code: both charges' relaxations, the points of both curves, and the searches for lower electronic states (144 atoms): 1,295 s on 32 vCPUs (Intel Xeon 6975P-C).", "r²SCAN relaxation of the perfect supercell, and band edges in the primitive cell, in our DFT code (144 atoms): 20 s on 32 vCPUs (AMD EPYC)."]}